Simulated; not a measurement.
{"formula": "Tl3TaS4", "space_group": "I-43m", "property": "relaxed structure and ground state", "method": {"name": "BEEF-vdW", "program": "VASP 6.6.1", "in_general": "The crystal is relaxed with density functional theory in VASP, a plane-wave PAW code, using BEEF-vdW, a nonlocal van der Waals functional that was trained on molecules, solids and surfaces, with spin. DFT starts from a learned potential's guess (PET-MAD or PET-OMat) where that lies near the starting structure, and from the starting structure too where the guess goes far. A few collinear magnetic orders are tried wherever a moment survives, and the relaxation keeps the starting symmetry unless such an order lowers it. All this is at 0 K, for perfectly ordered crystals, without zero-point energy, spin–orbit coupling or a Hubbard U. VASP gives the energies, forces and stresses, and our own optimiser moves the atoms and the cell, with the stress corrected for the finite cutoff.", "caveats": ["Spin–orbit coupling, which is left out, may narrow this gap. In our tests on 202 insulators with thallium, pooled over methods from PBE and r²SCAN to hybrids and G₀W₀, it took 0.15 eV off the gap in the median, and up to 1.0."]}, "structure": {"cell": {"a": 7.951}, "sites": [["Tl", "6b", 0, 0.5, 0.5], ["Ta", "2a", 0, 0, 0], ["S", "8c", 0.1665, 0.1665, 0.1665]], "relaxed_in": "BEEF-vdW", "starting_structure": "a measured one from the Crystallography Open Database", "before_relaxation": {"space_group": "I-43m", "cell": {"a": 7.67}, "sites": [["Tl", "6b", 0, 0.5, 0.5], ["Ta", "2a", 0, 0, 0], ["S", "8c", 0.18, 0.18, 0.18]]}}, "values": {"volume_Å3_per_atom": 31.41, "density_g_per_cm3": 6.09, "formation_energy_eV_per_atom": -0.755, "band_gap_eV": 2.62, "least_direct_gap_eV": 2.62, "magnetic_order": "none"}, "measured": ["Measured at an unlisted temperature: a = 7.670 Å (Crevecoeur, Acta Crystallographica 17, 757, 1964; COD 2310548). The relaxed volume is 11.4% larger. In the measured cell, the relaxed fractional coordinates put every atom within 0.18 Å of its measured place. One Ta atom's 4 nearest S in the measured crystal lie at a mean of 2.39 Å, and in the relaxed one the same atoms lie at a mean of 2.29 Å. Either the calculation or the measurement may be at fault, since published coordinates are often much less sure than the cell."], "notes_on_the_results": {"notes": ["Relaxed Tl₃TaS₄: space group I-43m, 8 atoms in the primitive cell, 31.41 Å³ per atom, 6.09 g/cm³", "Neighbours: Tl has 4 S at 3.25 Å [TlS₄, with angles of 70 and 132°]. Ta has 4 S at 2.29 Å [TaS₄ tetrahedron]. S has 1 Ta at 2.29 Å and 3 Tl at 3.25 Å. The shortest Tl–Tl distance is 3.98 Å and Tl–Ta 3.98 Å.", "Formation energy: −0.755 eV per atom, from hcp Tl (space group P6_3/mmc), bcc Ta (space group Im-3m) and orthorhombic S₈ (space group Fddd).", "Magnetism: no moments survive from a start with parallel spins.", "Band gap (BEEF-vdW): 2.62 eV, direct, at H. The valence bands are as high at N, to within 0.01 eV. Spin–orbit coupling, which is left out, may narrow this gap. In our tests on 202 insulators with thallium, pooled over methods from PBE and r²SCAN to hybrids and G₀W₀, it took 0.15 eV off the gap in the median, and up to 1.0."]}, "run_times": {"this_calculation": ["VASP, BEEF-vdW single point (8 atoms, 3×3×3 k-mesh, spin-polarised, light settings): 51 s on 16 vCPUs (AMD EPYC).", "The learned potential PET-OMat, finite-difference Hessian to precondition DFT's relaxation, 2 runs (8 atoms): 10 to 13 s each on 4 vCPUs (AMD EPYC).", "VASP, BEEF-vdW relaxation, 2 runs (8 atoms): 82 s (3×3×3 k-mesh, 4 steps) and 2.5 min (5×5×5 k-mesh, 3 steps) on 16 vCPUs.", "VASP, BEEF-vdW single point with band energies (8 atoms, 32 k-points, bands at 27 k-points): 1.9 min on 16 vCPUs (AMD EPYC).", "Together these used 1.8 vCPU-hours."]}}